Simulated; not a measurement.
{"formula": "Ta2Ir2GaSb", "space_group": "I-42d", "property": "Raman spectrum", "method": {"name": "harmonic modes at Γ, from force constants, Born charges and Raman tensors by perturbation theory in r²SCAN, with Placzek's formula for a powder's areas at 532 nm and 300 K, off resonance", "program": "The DFT code, with our own scripts for the modes, their symmetries and their areas", "known_error": "In our tests on 40 insulators, half of 110 measured Raman lines were met within 1.4%, and nine in ten within 7%; the line of largest area was the one that is measured strongest in 8 of 10 crystals (whose spectra we took from memory), and no efficiency was set against a measured one."}, "notes": ["Strongest means of largest area. Widths aren't calculated, and a narrow line may stand taller.", "Only a few kinds of bond are examined in naming a mode's motion, so it may also stretch others.", "Stability away from Γ wasn't calculated.", "The values leave out spin–orbit coupling.", "The remaining notes are on the crystal's structure and ground state.", "In an intermetallic compound, boride, carbide or silicide of a transition metal, the gap in r²SCAN can be too wide as well as too narrow."], "caution": "Some of these results are doubtful; see the notes after them.", "structure": {"cell": {"a": 6.103, "c": 12.18}, "sites": [["Ta", "8c", 0, 0, 0.2446], ["Ir", "8d", 0.247, 0.25, 0.125], ["Ga", "4a", 0, 0, 0], ["Sb", "4b", 0, 0, 0.5]], "relaxed_in": "r²SCAN", "starting_structure": "a calculated one from the Open Quantum Materials Database"}, "values": {"lines_allowed_by_symmetry": 20, "strongest_line_cm-1": 168, "strongest_line_percent_of_area": 55, "strongest_line_efficiency_1e-9_per_cm_per_sr": 5000, "total_efficiency_1e-9_per_cm_per_sr": 9000, "lines": [{"frequency_cm-1": 110, "symmetry": "E", "area_percent_of_strongest": "<1", "kinetic_energy_and_motion": "Ir 42%, Sb 32%, Ta 25%"}, {"frequency_cm-1": 115, "symmetry": "E", "area_percent_of_strongest": "<1", "kinetic_energy_and_motion": "Ir 76%"}, {"frequency_cm-1": 119, "symmetry": "B1", "area_percent_of_strongest": "<1", "kinetic_energy_and_motion": "Ta 50%, Sb 32%"}, {"frequency_cm-1": 127, "symmetry": "E", "area_percent_of_strongest": "<1", "kinetic_energy_and_motion": "Ta 71%"}, {"frequency_cm-1": 130, "symmetry": "E", "area_percent_of_strongest": 5, "kinetic_energy_and_motion": "Ta 44%, Ga 32%, Ir 18%"}, {"frequency_cm-1": 142, "symmetry": "B2", "area_percent_of_strongest": "<1", "kinetic_energy_and_motion": "Ir 60%, Sb 29%"}, {"frequency_cm-1": 143, "symmetry": "E", "area_percent_of_strongest": "<1", "kinetic_energy_and_motion": "Ta 73%"}, {"frequency_cm-1": 147, "symmetry": "A1", "area_percent_of_strongest": 23, "kinetic_energy_and_motion": "Ir 68%, Ta 32%"}, {"frequency_cm-1": 150, "symmetry": "B1", "area_percent_of_strongest": "<1", "kinetic_energy_and_motion": "Ir 47%, Ga 32%"}, {"frequency_cm-1": 163, "symmetry": "A1", "area_percent_of_strongest": 3, "kinetic_energy_and_motion": "Ta 68%, Ir 32%"}, {"frequency_cm-1": 167, "symmetry": "B2", "area_percent_of_strongest": 44, "kinetic_energy_and_motion": "Ta 57%, Ir 21%, Sb 15%"}, {"frequency_cm-1": 168, "symmetry": "E", "area_percent_of_strongest": 100, "kinetic_energy_and_motion": "Ta 52%, Ga 30%"}, {"frequency_cm-1": 195, "symmetry": "E", "area_percent_of_strongest": 1, "kinetic_energy_and_motion": "Ga 48%, Ir 36%"}, {"frequency_cm-1": 196, "symmetry": "B2", "area_percent_of_strongest": 1, "kinetic_energy_and_motion": "Ga 73%, Ir 26%"}, {"frequency_cm-1": 204, "symmetry": "E", "area_percent_of_strongest": "<1", "kinetic_energy_and_motion": "Ga 46%, Ir 23%, Ta 21%"}, {"frequency_cm-1": 205, "symmetry": "B1", "area_percent_of_strongest": "<1", "kinetic_energy_and_motion": "Ir 40%, Sb 32%, Ga 28%; stretches Ir–Sb"}, {"frequency_cm-1": 211, "symmetry": "B2", "area_percent_of_strongest": 1, "kinetic_energy_and_motion": "Ir 52%, Sb 41%; stretches Ir–Sb"}, {"frequency_cm-1": 216, "symmetry": "B1", "area_percent_of_strongest": "<1", "kinetic_energy_and_motion": "Ta 36%, Ga 35%, Sb 29%"}, {"frequency_cm-1": 219, "symmetry": "E", "area_percent_of_strongest": "<1", "kinetic_energy_and_motion": "Sb 46%, Ta 36%"}, {"frequency_cm-1": 225, "symmetry": "E", "area_percent_of_strongest": 1, "kinetic_energy_and_motion": "Sb 52%, Ta 25%, Ir 22%; stretches Ir–Sb"}], "optical_modes_by_where_symmetry_allows_them": {"Raman": "2A1 + 4B1", "Raman and infrared": "4B2 + 10E", "neither Raman nor infrared": "3A2"}, "mean_electronic_permittivity": 16.89}, "ground_state": {"method": "r²SCAN", "program": "dft", "energy_above_hull_meV_per_atom": 0, "magnetic_order": "none"}, "notes_on_the_results": {"notes": ["A spectrum might not resolve the strongest and the line at 167.1 cm⁻¹. As one line, they would have an efficiency of 7154 × 10⁻⁹ per cm and steradian, but only vibrations that symmetry makes equal count as one line here.", "With a least direct gap of only 0.94 eV in r²SCAN, the Raman strengths are rough, and in our test a gap of 1.2 eV gave ZnO the wrong strongest line. They grow fast as a gap narrows, so any error in the gap shows in them, and a laser of 2.33 eV that is near the real gap, or above it, gives other strengths, by resonance.", "Polar modes are given at their transverse frequencies, with only the Raman area that is scattered within about 15 cm⁻¹ of those. Their longitudinal and oblique waves scatter at other frequencies, up to 236 cm⁻¹, and are left out of the lines, the total and the shares."]}, "run_times": {"this_property": ["r²SCAN DFPT Γ-point phonons, permittivity and Born charges with their ground state (12 atoms, 5×5×5 k-mesh, further k-points of its own for the field's response): 98 s on 16 vCPUs (Intel Xeon).", "r²SCAN DFPT Raman tensors and χ⁽²⁾ with their ground state (12 atoms, 4×4×4 k-mesh, 8×8×8 k-mesh for the density and further k-points of its own for the field's response): 6.7 min on 16 vCPUs (Intel Xeon).", "Together these used 2.2 vCPU-hours."]}}